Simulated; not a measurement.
{"formula": "CaPuTe2", "space_group": "P-3m1", "property": "electric field gradients and quadrupole couplings", "method": {"name": "r²SCAN+rVV10", "program": "dft", "known_error": "In our tests on 74 crystals, none a known magnet or with a U, 83 quadrupole couplings lay typically 10% from the measured ones, but small ones can be far off, and in four salts with nearly degenerate d orbitals Fe's Mössbauer splittings were mostly 1.6 to 3 times too large."}, "notes": ["The gradients are for atoms at rest. Vzz is the tensor's principal value of largest size. A coupling is the size of eQVzz/h, for the isotope's tabulated quadrupole moment Q (Stone, IAEA, INDC(NDS)-0833, 2021). A site's number counts its element's sites in the structure's order.", "Spin–orbit coupling is left out, which can move the gradients at and beside Pu and Te. In our tests it moved some heavy elements' by next to nothing, and Bi's in Bi₂Se₃ by over half.", "The gradients are those of the magnetic state, whose order, uneven filling of the orbitals or slight distortion can give a site a gradient or an asymmetry that the structure's symmetry forbids. Where it makes a site's atoms differ, the largest is given. An NQR line leaves out the hyperfine field of that order, which would split it.", "The remaining notes are on the crystal's structure and ground state.", "A partly filled 5f shell has several states in r²SCAN, and a calculation can end in one that is up to 0.1 eV per atom above the lowest, with another gap and another ranking of the magnetic orders. In our tests, r²SCAN's volumes for metals with moments on plutonium ran from 6% too small to 10% too large.", "The ground state's moments on plutonium are the spins alone, without the orbital moments that spin–orbit coupling brings. The real moments on plutonium, and their order, may be quite different, and in many such metals they vanish.", "DFT can miss strong correlation in the 5f bands of plutonium, so the real states at the Fermi level may be quite different.", "r²SCAN+rVV10 can give a metal moments that are too large, or that the real one lacks, and can choose the wrong order."], "caution": "Some of these results are doubtful; see the notes after them.", "structure": {"cell": {"a": 4.463, "c": 22.053}, "sites": [["Ca", "1a", 0, 0, 0], ["Ca", "2d", "1/3", "2/3", 0.1662], ["Pu", "1b", 0, 0, 0.5], ["Pu", "2d", "1/3", "2/3", 0.6653], ["Te", "2c", 0, 0, 0.2494], ["Te", "2d", "1/3", "2/3", 0.4172], ["Te", "2d", "1/3", "2/3", 0.9166]], "relaxed_in": "r²SCAN+rVV10", "starting_structure": "a calculated one from the Alexandria database"}, "values": {"sites": {"Ca1": {"Vzz_1e21_V_per_m2": -0.04, "asymmetry": 0.0, "Vzz_axis": "along c", "isotope": "43Ca", "quadrupole_coupling_size_MHz": 0.044, "highest_NQR_line_MHz": 0.009}, "Ca2": {"Vzz_1e21_V_per_m2": -0.01}, "Pu1": {"Vzz_1e21_V_per_m2": null}, "Pu2": {"Vzz_1e21_V_per_m2": null}, "Te1": {"Vzz_1e21_V_per_m2": -0.17, "asymmetry": 0.0}, "Te2": {"Vzz_1e21_V_per_m2": -0.36, "asymmetry": 0.0}, "Te3": {"Vzz_1e21_V_per_m2": 0.84, "asymmetry": 0.0}}}, "ground_state": {"method": "r²SCAN+rVV10", "program": "dft", "energy_above_hull_meV_per_atom": 0, "magnetic_order": "ferromagnetic", "kind_of_order_is_decided_in_this_method": false}, "notes_on_the_results": {"notes": ["In 10²¹ V/m², Vzz comes out as −3.38 (asymmetry 0.00) at Pu1 and −5.72 (asymmetry 0.00) at Pu2. That isn't given as a value, since the f shell may be partly filled, and this calculation can't be relied on for which of its orbitals are filled.", "At Te1, Te2 and Te3, a coarser mesh of k-points may change the gradient by up to a quarter, or by 0.04 × 10²¹ V/m² where it is small.", "At Ca2 the asymmetry comes out as 0.00, with Vzz along c, and 43Ca's coupling and highest NQR line as 0.013 and 0.003 MHz. Only Vzz is given as a value, and it shows only that the gradient is near zero, since in a metal so small a one may be mostly the k-mesh's noise.", "The remaining notes are on the crystal's structure and ground state.", "The magnetic order is undecided, since the lowest states are too close to rank with confidence.", "Spin–orbit coupling takes the ground state's density of states at the Fermi level from 0.32 to 0.45 per eV per atom."]}, "run_times": {"this_property": ["r²SCAN+rVV10 single point with electric field gradients, 2 runs (12 atoms, spin-polarised): 1.9 min (288 k-points) and 3.6 min (576 k-points) on 16 vCPUs (Intel Xeon)."]}}